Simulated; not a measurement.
{"formula": "Ba3H2As4O14", "space_group": "C2/c", "property": "refractive index and optical absorption", "method": {"name": "r²SCAN by independent particles, moved to HSE06's gap, without excitons, local fields, phonons or spin–orbit coupling", "program": "dft", "known_error": "In our tests on 54 crystals with direct gaps over 1.2 eV, it missed the refractive index measured below the gap by 3% on average, while Abbe numbers were about a quarter too high, and absorption near the edge was often only half the measured."}, "notes": ["The remaining notes are on the crystal's structure and ground state.", "The gap in r²SCAN is typically 20 to 30% too narrow, by our tests."], "values": {"refractive_index_at_long_wavelengths": 1.7, "electronic_permittivity": 2.89, "refractive_index_at_589_nm": 1.72, "refractive_index_at_589_nm_by_polarisation": {"nearly perpendicular to the ab plane": 1.71, "along b": 1.71, "at 7° from a": 1.74}, "birefringence_at_long_wavelengths": 0.033, "birefringence_at_589_nm": 0.034, "abbe_number": 54, "onset_of_direct_absorption_at_1_per_μm_eV": 6.07, "onset_above_band_gap_eV": 0.42, "onset_of_direct_absorption_at_10_per_μm_eV": 6.66, "direct_absorption_at_589_nm_per_μm": 0, "efficiency_of_an_ideal_solar_cell_0.5_μm_thick_by_direct_absorption_percent": 0.0}, "structure": {"cell": {"a": 12.058, "b": 8.358, "c": 14.387, "beta": 106.61}, "sites": [["Ba", "4e", 0, 0.1131, 0.25], ["Ba", "8f", 0.2292, 0.4926, 0.4499], ["H", "8f", 0.2449, 0.2388, 0.774], ["As", "8f", 0.013, 0.2238, 0.5372], ["As", "8f", 0.1639, 0.4594, 0.6919], ["O", "8f", 0.034, 0.4107, 0.6078], ["O", "8f", 0.0637, 0.0757, 0.6155], ["O", "8f", 0.0936, 0.2396, 0.4605], ["O", "8f", 0.1288, 0.2429, 0.0099], ["O", "8f", 0.1472, 0.371, 0.2465], ["O", "8f", 0.1859, 0.3165, 0.7832], ["O", "8f", 0.2276, 0.051, 0.3565]], "relaxed_in": "r²SCAN", "starting_structure": "a calculated one from the Materials Project"}, "ground_state": {"method": "r²SCAN", "program": "dft", "energy_above_hull_meV_per_atom": 9, "magnetic_order": "none"}, "notes_on_the_results": {"notes": ["Every transition is moved up by 1.20 eV, which makes the least direct gap 5.65 eV, as in HSE06. That is also its band gap.", "The transition across r²SCAN's least direct gap, at Γ, is forbidden or nearly so: its Kane energy 2|p|²/m is under 0.01 eV. The first transition at that point whose mean Kane energy is 1 eV or more lies 0.52 eV higher.", "Direct absorption that is under 1 per μm, but can still matter in a thick piece, begins at the least direct gap of 5.65 eV.", "Some polarisation reaches 1 per μm at 5.96 eV, and at 6.19 eV all of them do, a spread of 0.23 eV. The first polarisation lies perpendicular to the ab plane and the last at 19° from a, 71° apart.", "Up to 13 eV, the mean ε₂, smoothed by 0.1 eV, has peaks of 3.2 at 10.0 eV and 3.3 at 11.0 eV.", "The onsets share the error of HSE06's gap. In our tests on crystals other than halides to which it gave 4 to 6 eV, HSE06 missed 14 measured band gaps by 0.4 eV on average, nearly always too narrow, and 28 edges of absorption by as much, either way."]}, "run_times": {"this_property": ["HSE06 single point with band energies (46 atoms, 9 k-points, bands at 6 k-points): 50 s on 16 vCPUs (AMD EPYC).", "r²SCAN single point with independent-particle optics (46 atoms, 24 k-points, 12-point k-mesh for the optics, 351 bands, k·p interpolation between the k-points): 57 s on 16 vCPUs (AMD EPYC).", "r²SCAN single point with independent-particle optics (46 atoms, 24 k-points, 1 k-point for the optics, 112 empty bands): 39 s on 16 vCPUs (AMD EPYC).", "Together these used 39 vCPU-minutes."]}}